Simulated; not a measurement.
{"formula": "Ca6N3Br2Cl", "space_group": "P-3m1", "property": "Bader charges", "method": {"name": "r²SCAN, with Bader's analysis of the density", "program": "our DFT code", "known_error": "In our tests on over 100 crystals, our DFT code's and VASP's mean charges of an element differed by 0.01 e in the median, and by about 0.3 e at most, in perchlorates, where our DFT code's match a calculation with all the electrons."}, "notes": ["A Bader charge is not an oxidation state: in a salt it's usually smaller, and in an alloy it also counts how the atoms share the space.", "Our own script averages the atoms' charges, and gives any maximum of the density on a bond between two like atoms of a non-metal or metalloid to those atoms.", "The remaining notes are on the crystal's structure and ground state.", "The gap in r²SCAN is typically 20 to 30% too narrow, by our tests."], "structure": {"cell": {"a": 3.684, "c": 20.294}, "sites": [["Ca", "2c", 0, 0, 0.2789], ["Ca", "2d", "1/3", "2/3", 0.0599], ["Ca", "2d", "1/3", "2/3", 0.6012], ["N", "1a", 0, 0, 0], ["N", "2d", "1/3", "2/3", 0.3389], ["Br", "2d", "1/3", "2/3", 0.8306], ["Cl", "1b", 0, 0, 0.5]], "relaxed_in": "r²SCAN", "starting_structure": "a calculated one from the Materials Project"}, "values": {"mean_charges_e": {"Ca": 1.44, "N": -2.03, "Br": -0.85, "Cl": -0.87}, "mean_basin_volumes_Å3": {"Ca": 13.2, "N": 21.5, "Br": 32.8, "Cl": 29.1}}, "ground_state": {"method": "r²SCAN", "program": "our DFT code", "energy_above_hull_meV_per_atom": 1, "magnetic_order": "none"}, "run_times": {"this_property": ["Our DFT code, r²SCAN single point with Bader charges (12 atoms, 200 k-points): 19 s on 4 vCPUs (Intel Xeon)."]}}